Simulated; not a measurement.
{"formula": "Rb4TlLa3S8", "space_group": "R-3m", "property": "Bader charges", "method": {"name": "r²SCAN+rVV10, with Bader's analysis of the density", "program": "our DFT code", "known_error": "In our tests on over 100 crystals, our DFT code's and VASP's mean charges of an element differed by 0.01 e in the median, and by about 0.3 e at most, in perchlorates, where our DFT code's match a calculation with all the electrons."}, "notes": ["Sites are numbered by element in the order of the structure's list, and are given only where an element's atoms differ by 0.05 e or more.", "A Bader charge is not an oxidation state: in a salt it's usually smaller, and in an alloy it also counts how the atoms share the space.", "Our own script averages the atoms' charges, and gives any maximum of the density on a bond between two like atoms of a non-metal or metalloid to those atoms.", "The values leave out spin–orbit coupling.", "The remaining notes are on the crystal's structure and ground state.", "Without spin–orbit coupling, a narrow gap in r²SCAN+rVV10 of a compound of Sb, Te, Hg or Tl can be too wide as well as too narrow."], "values": {"mean_charges_e": {"Rb": 0.8, "Tl": 1.03, "La": 1.93, "S": -1.25}, "charges_of_unlike_sites_e": {"S1": -1.35, "S2": -1.22}, "mean_basin_volumes_Å3": {"Rb": 28.2, "Tl": 21.6, "La": 21.4, "S": 34.3}}, "structure": {"cell": {"a": 8.45, "c": 22.925}, "sites": [["Rb", "3a", 0, 0, 0], ["Rb", "9e", 0.5, 0, 0], ["Tl", "3b", 0, 0, 0.5], ["La", "9d", 0.5, 0, 0.5], ["S", "6c", 0, 0, 0.2339], ["S", "18h", 0.1622, 0.8378, 0.5671]], "relaxed_in": "r²SCAN+rVV10", "starting_structure": "a calculated one from the Alexandria database"}, "ground_state": {"method": "r²SCAN+rVV10", "program": "our DFT code", "energy_above_hull_meV_per_atom": 54, "magnetic_order": "none"}, "run_times": {"this_property": ["Our DFT code, r²SCAN+rVV10 single point with Bader charges (16 atoms, 108 k-points): 19 s on 16 vCPUs (Intel Xeon)."]}}